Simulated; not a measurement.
{"formula": "Al2Si4O11", "space_group": "P-1", "property": "dielectric response", "method": {"name": "r²SCAN perturbation theory for the field, and r²SCAN+rVV10 finite displacements for the vibrations, at 0 K", "program": "dft", "known_error": "In our tests against measurements, in r²SCAN, electronic permittivities of main-group and closed-shell compounds were typically 4% too high (65 crystals), and static ones under 20 were 4% off (85, mostly measured at room temperature)."}, "notes": ["The indices and the reflectance, at normal incidence, hold well below the gap and above the vibrations, and the polarisability is by Clausius and Mossotti's relation. A single permittivity is a mean over directions, and the single index and the reflectance follow from the mean electronic permittivity. The principal indices are listed lowest first, and the birefringence is their spread.", "Tensors have x along a and y in the plane of a and b, and a Born tensor is that of the atom at its site's listed position, with a row for each direction of the field. An element's sites are numbered in the structure's order.", "The listed frequencies are harmonic, at Γ and transverse, with each degenerate set given once. Stability away from Γ wasn't calculated.", "The remaining notes are on the crystal's structure and ground state.", "The gap in r²SCAN+rVV10 is typically 20 to 30% too narrow, by our tests."], "values": {"static_permittivity": 4.84, "electronic_permittivity": 2.37, "ionic_permittivity": 2.47, "refractive_index": 1.54, "principal_refractive_indices": [1.526, 1.538, 1.553], "birefringence": 0.027, "reflectance_below_the_gap": 0.045, "electronic_polarisability_Å3_per_formula_unit": 16.2, "static_permittivity_tensor": [[4.56, -0.7, -0.14], [-0.7, 5.37, 0.33], [-0.14, 0.33, 4.58]], "electronic_permittivity_tensor": [[2.38, -0.02, 0], [-0.02, 2.4, 0.02], [0, 0.02, 2.33]], "born_charges_e": [{"site": "Al", "mean": 2.71, "tensor": [[2.68, -0.15, -0.09], [-0.15, 2.85, 0.16], [-0.09, 0.14, 2.61]]}, {"site": "Si1", "mean": 3.27, "tensor": [[3.44, -0.12, -0.08], [0.16, 3.45, 0.01], [-0.17, 0.04, 2.93]]}, {"site": "Si2", "mean": 3.31, "tensor": [[3.44, 0.13, 0.08], [-0.15, 3.43, 0.07], [0.15, 0.08, 3.06]]}, {"site": "O1", "mean": -1.68, "tensor": [[-2.19, -0.52, 0.07], [-0.52, -1.61, -0.13], [0.06, -0.1, -1.25]]}, {"site": "O2", "mean": -1.62, "tensor": [[-2.15, 0.74, 0], [0.72, -1.48, 0.01], [-0.01, 0.02, -1.23]]}, {"site": "O3", "mean": -1.72, "tensor": [[-1.17, 0.12, 0.29], [0.1, -1.85, 0.09], [0.3, 0.06, -2.12]]}, {"site": "O4", "mean": -1.66, "tensor": [[-1.01, 0.09, -0.05], [0.12, -2.59, -0.02], [-0.07, -0.03, -1.37]]}, {"site": "O5", "mean": -1.74, "tensor": [[-2.54, -0.88, 0.04], [-0.88, -1.58, -0.04], [0.06, -0.04, -1.11]]}, {"site": "O6", "mean": -1.72, "tensor": [[-1.6, 0.33, -0.23], [0.36, -1.42, -0.22], [-0.19, -0.21, -2.13]]}], "infrared_active_frequencies_cm-1": [80, 137, 170, 209, 219, 306, 351, 356, 405, 419, 432, 446, 480, 568, 655, 730, 795, 836, 871, 940, 1033, 1050, 1099, 1133], "permittivity_that_each_adds": [0.18, 0.07, 0.0, 0.01, 0.02, 0.26, 0.0, 0.03, 0.21, 0.03, 0.12, 0.36, 0.23, 0.25, 0.02, 0.02, 0.04, 0.01, 0.02, 0.19, 0.18, 0.11, 0.05, 0.06], "other_optical_frequencies_cm-1": [96, 100, 153, 195, 250, 293, 301, 369, 383, 397, 405, 458, 504, 559, 624, 666, 704, 804, 840, 969, 1035, 1052, 1090, 1136], "highest_polar_longitudinal_frequency_cm-1": 1253}, "structure": {"cell": {"a": 5.181, "b": 5.188, "c": 9.363, "alpha": 85.86, "beta": 79.26, "gamma": 61.36}, "sites": [["Al", "2i", 0.1879, 0.1873, -0.0002], ["Si", "2i", 0.2325, 0.5103, 0.7021], ["Si", "2i", 0.4128, 0.137, 0.2993], ["O", "1a", 0, 0, 0], ["O", "2i", 0.0612, 0.2811, 0.3687], ["O", "2i", 0.1163, 0.4895, 0.8749], ["O", "2i", 0.3998, 0.1813, 0.6319], ["O", "2i", 0.4612, 0.6431, 0.6755], ["O", "2i", 0.449, 0.0757, 0.1259]], "relaxed_in": "r²SCAN+rVV10", "starting_structure": "a measured one from the Crystallography Open Database"}, "ground_state": {"method": "r²SCAN+rVV10", "program": "dft", "energy_above_hull_meV_per_atom": 55, "magnetic_order": "none"}, "notes_on_the_results": {"notes": ["Light that passes straight through the layers has indices of 1.538 and 1.551, which differ by 0.014.", "Of the 2.47 that the ions add to the mean permittivity, 0.36 comes from the vibration at 446 cm⁻¹ (kinetic energy 50% O and 42% Al), 0.26 from that at 306 cm⁻¹ (80% O and 15% Al) and 0.25 from that at 568 cm⁻¹ (78% O and 18% Al). The lowest vibration that adds 0.1 or more is at 80 cm⁻¹ (96% O), and adds 0.18. The polar vibrations' mean frequency, weighted by what each adds and taken over inverse squares, is 241 cm⁻¹.", "The lowest optical vibration's kinetic energy is 96% O, and the highest one's 87% O and 13% Si.", "The structure's symmetry forbids piezoelectricity."]}, "run_times": {"this_property": ["r²SCAN+rVV10 finite-difference Γ-point phonons with their ground state (17 atoms, 60 k-points): 28 min on 16 vCPUs (AMD EPYC).", "r²SCAN DFPT permittivity and Born charges with their ground state (17 atoms, 60 k-points): 35 s on 16 vCPUs (AMD EPYC).", "Together these used 7.5 vCPU-hours."]}}